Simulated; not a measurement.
{"formula": "Mo2SeS3", "space_group": "P-6m2", "property": "Seebeck coefficient against doping and temperature", "of": {"carriers": "holes"}, "method": {"name": "Boltzmann equation at a constant relaxation time, on r²SCAN's bands with spin–orbit coupling and without rVV10", "program": "The DFT code and BoltzTraP2 26.3.1", "known_error": "In our tests on 18 doped crystals with gaps under 1 eV in r²SCAN, it missed 76 measured coefficients by 24 μV/K in the median, and nine in ten by under 100. Our checks add no k-points between the lines that a note describes, so a value can occasionally be off by several times what they show, above all where many bands cross near an edge, as in a supercell."}, "notes": ["Each mass is that of one parabolic band with as many holes and the same conductivity or Seebeck coefficient. Those are of the holes alone, and count the undoped crystal's own among them.", "The values without an axis are for grains of all orientations side by side.", "While one sign of carrier conducts, the coefficient depends on how the relaxation time changes with energy, and not on its length. The second set of values has scattering in proportion to the density of states, which in doped crystals missed measurements by more, nearly always falling short, and sometimes had the wrong sign.", "The highest power factor is sought among the dopings of 10¹⁷ to 10²¹ per cm³ that give the coefficient the carriers' own sign, and leave the Fermi level within 0.5 eV of the gap.", "Doping only moves the Fermi level in the static crystal's bands, which is crude at 10²¹ per cm³. Phonon drag and polarons are left out, and whether the crystal can be so doped or so heated isn't calculated."], "caution": "Some of these results are doubtful; see the notes after them.", "structure": {"cell": {"a": 3.204, "c": 25.206}, "sites": [["Mo", "1a", 0, 0, 0], ["Mo", "1b", 0, 0, 0.5], ["Mo", "2h", "1/3", "2/3", 0.2456], ["Se", "2h", "1/3", "2/3", 0.4328], ["S", "2g", 0, 0, 0.1843], ["S", "2g", 0, 0, 0.307], ["S", "2h", "1/3", "2/3", 0.0613]], "relaxed_in": "r²SCAN+rVV10", "starting_structure": "a calculated one from the Alexandria database"}, "values": {"net_doping_per_cm3": [1e+18, 1e+19, 1e+20, 1e+21], "seebeck_coefficient_microvolt_per_K": {"300 K": [519, 322, 138, 38], "600 K": [602, 408, 217, 78], "900 K": [115, 440, 271, 111]}, "seebeck_coefficient_with_scattering_by_density_of_states_microvolt_per_K": {"300 K": [476, 282, 108, 6], "600 K": [555, 360, 168, 26], "900 K": [250, 393, 211, 51]}, "seebeck_coefficient_by_axis_microvolt_per_K": {"a": {"300 K": [522, 325, 139, 41], "600 K": [602, 409, 217, 79], "900 K": [78, 438, 272, 112]}, "c": {"300 K": [null, null, null, null], "600 K": [null, null, null, null], "900 K": [null, null, null, null]}}, "conductivity_over_relaxation_time_1e18_per_ohm_m_s": {"300 K": [0.03, 0.29, 2.8, 21], "600 K": [0.027, 0.27, 2.6, 20], "900 K": [0.067, 0.25, 2.3, 19]}, "conductivity_over_relaxation_time_by_axis_1e18_per_ohm_m_s": {"a": {"300 K": [0.038, 0.38, 3.6, 27], "600 K": [0.034, 0.34, 3.3, 26], "900 K": [0.091, 0.32, 3.0, 25]}, "c": {"300 K": [null, null, null, null], "600 K": [null, null, null, null], "900 K": [null, null, null, null]}}, "undoped_seebeck_coefficient_microvolt_per_K": {"600 K": -175, "900 K": -126}, "undoped_seebeck_coefficient_with_scattering_by_density_of_states_microvolt_per_K": {"600 K": null, "900 K": 60}, "undoped_seebeck_coefficient_by_axis_microvolt_per_K": {"a": {"600 K": -236, "900 K": -163}, "c": {"600 K": null, "900 K": null}}, "undoped_conductivity_over_relaxation_time_1e18_per_ohm_m_s": {"600 K": 0.0025, "900 K": 0.066}, "undoped_conductivity_over_relaxation_time_by_axis_1e18_per_ohm_m_s": {"a": {"600 K": 0.0034, "900 K": 0.091}, "c": {"600 K": null, "900 K": null}}, "undoped_carriers_of_each_sign_per_cm3": {"600 K": 3.9e+16, "900 K": 1.2e+18}, "fermi_level_below_the_valence_band_top_eV": {"300 K": [-0.09, -0.03, 0.05, 0.26], "600 K": [-0.24, -0.12, 0.02, 0.25], "900 K": [-0.37, -0.23, -0.04, 0.22]}, "conductivity_mass_in_electron_masses": {"300 K": [0.95, 0.96, 1.0, 1.3], "600 K": [1.1, 1.1, 1.1, 1.4], "900 K": [1.2, 1.2, 1.2, 1.5]}, "seebeck_mass_in_electron_masses": {"300 K": [1.2, 1.2, 1.2, 1.3], "600 K": [1.2, 1.2, 1.2, 1.4], "900 K": [1.2, 1.2, 1.2, 1.4]}, "highest_power_factor_over_relaxation_time_1e10_W_per_m_K2_s": {"300 K": 5.4, "600 K": 14, "900 K": 25}, "doping_at_that_power_factor_per_cm3": {"300 K": 8e+19, "600 K": 3e+20, "900 K": 6e+20}, "seebeck_coefficient_at_that_power_factor_microvolt_per_K": {"300 K": 152, "600 K": 137, "900 K": 140}, "gap_of_these_bands_eV": 0.86}, "ground_state": {"method": "r²SCAN+rVV10", "program": "dft", "energy_above_hull_meV_per_atom": 9, "magnetic_order": "none"}, "notes_on_the_results": {"notes": ["The undoped crystal's own electrons and holes change the coefficient by 10 μV/K or more up to 10¹⁹ per cm³ at 900 K, and the second set's often at heavier doping and lower temperature too. Those values hang on the gap, and on giving electrons and holes the same relaxation time. r²SCAN usually makes a gap too narrow.", "The bands have a gap of 0.86 eV, against a gap of 0.87 eV without spin–orbit coupling.", "The sums count the calculated bands' states within 1.2 eV of the band edges, with BoltzTraP2's limit on the Fermi function's argument (fd._FD_XMAX) set to 60. For the second set, our script finds the mean squared velocity at each energy in bins of 0.005 meV, on up to eight randomly shifted k-meshes.", "BoltzTraP2 interpolated the bands from 252 k-points that symmetry leaves distinct, and misses further points near the edges by about 1 meV. The crystal's lattice planes lie up to 25.2 Å apart, so each k-point near a band edge was put on a line of 16 across the zone, at right angles to those planes. As a check, the sums were repeated with lines of half as many, and with a Fourier series that is smoother from one line to the next, each time with other random shifts. That changes the given tables of Seebeck coefficients and conductivities by 4% or less, with a coefficient's size taken as at least 86 μV/K and at most 500. Any that it changes by over 5%, or doesn't give, is null, as is an axis's coefficient wherever its conductivity is. So is any mass or power factor that rests on one, or itself changes by over 10%, or whose best doping isn't settled.", "The undoped values hang on the gap, and the coefficient above all on the assumption that electrons and holes have the same relaxation time. At 900 K the two sets disagree even in its sign, so the bands alone don't settle it. At 600 K they hold only for a perfect crystal, since a real one's defects can outnumber so few carriers. At 300 K so few carriers cross the gap that they aren't given.", "The remaining notes are on the crystal's structure and ground state.", "The crystal's relaxation began in space group P3m1 with 12 atoms in the primitive cell, and ended within 0.03 Å of the higher symmetry of space group P-6m2.", "At its size, the gap in r²SCAN+rVV10 is typically 20 to 40% too narrow, by our tests, and can be under half the real one."]}, "run_times": {"this_property": ["r²SCAN single point, 2 runs (12 atoms): 6 s (49 k-points) and 17 s (288 k-points) on 4 vCPUs (AMD EPYC).", "r²SCAN single point with band energies (12 atoms, 200 k-points, bands at 91 k-points): 9 s on 16 vCPUs (AMD EPYC).", "r²SCAN single point with band energies (12 atoms, 200 k-points, bands at 13 k-points): 15 s on 4 vCPUs (AMD EPYC).", "r²SCAN+SOC single point with band energies, 4 runs (12 atoms, 162 k-points): from 20 s (bands at 6 k-points) to 3.7 min (bands at 192 k-points) on 16 vCPUs, summing to 5.1 min.", "BoltzTraP2, band interpolation and Boltzmann transport, 3 runs (12 atoms, 24 bands): from 33 s (140 irreducible k-points) to 91 s (252 irreducible k-points) on 4 vCPUs (AMD EPYC), summing to 3.3 min.", "Together these used 1.7 vCPU-hours."]}}